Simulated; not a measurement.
{"formula": "CaCrRhP2", "space_group": "I-4m2", "property": "altermagnetism and spin splitting", "method": {"name": "r²SCAN", "program": "dft", "known_error": "Its classing of a given order agreed with a second analysis for all 137 antiferromagnets in our tests, so it is as sure as the calculated order and structure."}, "notes": ["These values belong to the calculated collinear order, which may well not be the real one, and another order would have others.", "In the calculated order, spins are opposed in half of the Cr–Cr pairs at 4.01 Å and in all at 5.67 Å. The real crystal's pattern can be another.", "The remaining notes are on the crystal's structure and ground state.", "r²SCAN puts the magnetic metals Cr, Fe and Co too low in energy beside many of their compounds, so one that has been made can seem unstable, most of all where that element is among its competing phases.", "r²SCAN can give a metal moments that are too large, or that the real one lacks, and can choose the wrong order."], "caution": "The crystal's structure or ground state is in some doubt; see the notes after the results.", "values": {"is_altermagnet": false, "largest_spin_moment_within_a_sphere_μB": 2.57}, "structure": {"cell": {"a": 4.008, "c": 9.901}, "sites": [["Ca", "2a", 0, 0, 0], ["Cr", "2c", 0, 0.5, 0.25], ["Rh", "2d", 0, 0.5, 0.75], ["P", "4e", 0, 0, 0.3795]], "relaxed_in": "r²SCAN", "starting_structure": "a calculated one from the Alexandria database"}, "ground_state": {"method": "r²SCAN", "program": "dft", "energy_above_hull_meV_per_atom": 2, "magnetic_order": "antiferromagnetic"}, "notes_on_the_results": {"notes": ["It isn't an altermagnet, since a translation takes one spin's atoms to the other's, which makes the two spins' bands the same at every k-point. None of the orders that were searched is one.", "The remaining notes are on the crystal's structure and ground state.", "A non-collinear magnetic order, of which none was calculated, is likely to be lower.", "In its magnetic order, a distortion strains the crystal by up to 0.3%, which is averaged out in the structure that is given."]}}